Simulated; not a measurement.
{"fragment": "cyclo[CH(SiH3)CHCHCHCH]", "formula": "SiC5H8", "face": "C54-TiSi₂(111)", "about": "Part of a network of reactions for the thermal atomic layer deposition of TiSi2 on itself. The slab was cut from the crystal at rev-vdW-DF2's lattice (a = 4.805, b = 8.267, c = 8.541 Å), and is 6.9 Å thick, with its lowest 42% of atoms held and Si outermost. In rev-vdW-DF2 it had the lowest surface energy of 26 endings of 9 low-index faces that aren't polar, each in its smallest cell, at chemical potentials midway between those of the film's equilibria with its two neighbouring solids. In rev-vdW-DF2's tests of this slab with Cl, CO and an adatom, a finer k-mesh than the energies' moved an energy of adsorption by up to 0.01 eV (1.1%), a wider cell (where the site was the same) by 0.006 eV (0.5%), and more held layers by 0.04 eV (3.5%), where the percentages are of those energies' mean size. The film is taken to be this form of the crystal, though it may grow in another, or be amorphous.", "method": "Plane-wave PAW DFT. rev-vdW-DF2 made the structures and vibrations, from starts that learned potentials proposed, and r²SCAN+rVV10, optB88-vdW and RPBE are single points on those structures. optB88-vdW is close kin to rev-vdW-DF2, so their agreement shows little, and RPBE has no dispersion, so it binds large fragments too weakly. A star marks what is adsorbed. Each fragment is alone in its cell on a clean face, where a film that grows is crowded and rough. Energies are electronic, with no zero-point energy unless they say so. The slab is Ti24Si48, with its lowest 30 atoms held, in a cell of 1.36 nm² by 25 Å, with a dipole correction. Its k-mesh is 2×2 shifted for structures and 3×3 for energies, which are extrapolated from a Gaussian smearing of 0.2 eV. Each energy had a search for lower electronic states. rev-vdW-DF2's also tested for a magnet, and the other methods have spin only where it found one. Free molecules and solids were relaxed in rev-vdW-DF2 too, in cells and meshes of their own, and each method has one cutoff for them and the slab. Atoms count as bonded within 1.22 times the sum of their covalent radii plus 0.1 Å, and hollows of different stacking aren't told apart. Wavenumbers are with the slab held still, so by the reduced mass the stretch of a bond to one of its atoms is too low, by up to about half where that atom is much the lighter.", "search": "The learned potential PET-MAD relaxed 112 starts, which were made by bringing the free molecule down onto the face, so a form that lies behind a barrier isn't among them. It then tried 96 changes to the lowest. Another learned potential relaxed 144 more starts. DFT relaxed 5 of the proposed structures.", "known_errors": ["Against 9 binding energies of H, O and small molecules on Ru, Rh and Ir, derived from measurements, the mean absolute error was 0.33 eV (29% of the mean size) in rev-vdW-DF2, 0.49 (43%) in r²SCAN+rVV10, 0.33 (29%) in optB88-vdW and 0.29 (25%) in RPBE. In rev-vdW-DF2, all of them were too strong. RPBE's error is mostly that of NH₃ and two alkanes, which it binds too weakly or not at all. In rev-vdW-DF2, 7 differences between them of over 0.2 eV (0.61 on average) were 25% off, and 100% had the right sign. So rev-vdW-DF2 missed our pass mark (0.2 eV and 25%, with differences under 50% off and 85% right in sign). Trends between faces are barely tested. No measured case had a halogen, a precursor or a large ligand, or was on Mo or a compound.", "A random 75 early fragments were searched again, about three times as hard and from another seed. In rev-vdW-DF2 that found a state over 0.1 eV lower (3% of a mean formation energy) in 6 of them, by at most 0.8 eV. The larger ones among them had had about 50 to 65 starts on PET-MAD, where later ones have 112."], "adsorption_energy_eV": {"reaction": "cyclo[CH(SiH3)CHCHCHCH](g) → cyclo[CH(SiH3)CHCHCHCH]*", "rev-vdW-DF2": -0.65, "r²SCAN+rVV10": -0.67, "optB88-vdW": -0.65, "RPBE": 0.35, "range": "1.02 eV, 176% of their mean size (0.02 eV without RPBE)", "signs": "differ, but only by RPBE's"}, "formation_energy_eV": {"reaction": "SiH4(g) + 5 CH4(g) → cyclo[CH(SiH3)CHCHCHCH]* + 8 H2(g)", "rev-vdW-DF2": 5.35, "r²SCAN+rVV10": 6.09, "optB88-vdW": 5.31, "RPBE": 7.02, "range": "1.71 eV, 29% of their mean size (0.78 eV without RPBE)", "signs": "agree"}, "desorption": {"about": "Whole, by detailed balance with an ideal gas, assuming that every collision sticks with no barrier, on 15 sites a nm². It may react sooner. The adsorbate's atoms vibrate harmonically on a rigid slab, with imaginary modes and those under 50 cm⁻¹ raised to that, which understates the entropy of what is loosely bound.", "°C": [200, 300, 400], "rev-vdW-DF2_zero_point_change_on_adsorbing_eV": -0.01, "free_energy_of_adsorption_at_10_Pa_eV": {"rev-vdW-DF2": [0.62, 0.88, 1.13], "r²SCAN+rVV10": [0.6, 0.86, 1.11], "optB88-vdW": [0.62, 0.87, 1.13]}, "log10_rate_constant_per_s": {"rev-vdW-DF2": [10.5, 11.6, 12.3], "r²SCAN+rVV10": [10.3, 11.4, 12.2], "optB88-vdW": [10.5, 11.6, 12.3], "range": [0.2, 0.2, 0.1]}, "unbound_at_this_structure_or_too_weakly_bound_for_a_rate_in": ["RPBE"]}, "in_rev-vdW-DF2": {"bonded": "Si to 1 Si and 1 Ti; H to 1 Ti", "bonds_to_the_slab_Å": {"Si1–Si(s)": [2.85], "Si1–Ti(s)": [2.92], "H2–Ti(s)": [1.89]}, "own_bonds_Å": {"Si1–H2": 1.61, "Si1–H3": 1.5, "Si1–H4": 1.49, "Si1–C5": 1.94, "C5–C7": 1.48, "C7–C9": 1.36, "C9–C11": 1.45, "C5–C13": 1.49, "C11–C13": 1.37}, "bader_charge_e": -0.13, "bader_charges_e": {"Si1": 2.41, "C5": -0.58, "C7": -0.06, "C9": -0.04, "C11": -0.04, "C13": -0.08}, "work_function_eV": {"clean": 4.68, "with_it": 4.33}, "d_band_centre_of_the_bonded_atoms_when_clean_eV": 1.13, "largest_move_of_a_slab_atom_Å": 0.12, "wavenumbers_cm-1": "31 47 53 61 107 116 204 207 394 403 517 560 655 692 716 737 765 809 824 846 897 915 948 951 980 1026 1073 1094 1105 1196 1277 1373 1431 1530 1534 2100 2128 2949 3101 3112 3123 3132", "poses_and_their_eV_above_it_on_the_structures_mesh": [["Si to 1 Si and 1 Ti; H to 1 Ti", 0.0], ["C to 1 Si (×2)", 0.01], ["no bond to the slab", 0.04], ["C to 1 Si (×2)", 0.17]], "structure_Å": "Si1 0.00 0.00 2.00; H2 1.08 -0.07 0.80; H3 -0.26 -1.40 2.46; H4 -1.21 0.86 2.15; C5 1.24 0.68 3.32; H6 0.66 0.54 4.25; C7 2.52 -0.07 3.26; H8 2.61 -1.14 3.43; C9 3.52 0.79 2.90; H10 4.56 0.53 2.73; C11 2.97 2.13 2.77; H12 3.54 3.01 2.50; C13 1.62 2.09 3.03; H14 0.94 2.93 3.06; Ti(s) 0.33 0.31 -0.89; Si(s) -1.39 -1.40 -0.07"}, "doubts": ["Some of these results are doubtful; see the notes after them."], "notes_on_the_results": {"doubts": ["In DFT 1 of its 5 starts didn't stay whole, and the lowest of those became cyclo[CH(SiH2)CHCHCHCH]* + H*, so this minimum may be a high and short-lived one, whose energy is no guide to how strongly the face binds it."]}, "run_times": ["a search for a fragment's poses with the learned potential PET-MAD (86 atoms): 867 s on 16 vCPUs (AMD EPYC).", "relaxations with a learned potential, and not DFT (86 atoms): 32 s on one shared H100.", "rev-vdW-DF2 relaxation of a slab, 6 runs (72 to 86 atoms): 25 to 316 s each on 16 vCPUs (AMD EPYC).", "rev-vdW-DF2 single point on a slab, with a search for lower electronic states, 4 runs (72 to 86 atoms): 14 to 272 s each on 16 vCPUs (AMD EPYC).", "r²SCAN+rVV10 single point on a slab, with a search for lower electronic states, 2 runs (72 to 86 atoms): 85 to 129 s each on 16 vCPUs (AMD EPYC).", "optB88-vdW single point on a slab, with a search for lower electronic states, 2 runs (72 to 86 atoms): 27 to 45 s each on 16 vCPUs (AMD EPYC).", "RPBE single point on a slab, with a search for lower electronic states, 2 runs (72 to 86 atoms): 19 to 26 s each on 16 vCPUs (AMD EPYC).", "rev-vdW-DF2 force constants of an adsorbate by finite differences in the DFT code, 3 runs (86 atoms): 312 to 411 s each on 16 vCPUs (AMD EPYC)."]}